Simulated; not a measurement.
{"formula": "ZnGa2GeN4", "space_group": "I-42m", "property": "spin–orbit splittings at the band edges", "method": {"name": "r²SCAN with spin–orbit coupling", "program": "dft", "known_error": "In our tests on 11 semiconductors with no atom heavier than tellurium, r²SCAN's split-off energies were typically 5% under the measured ones (in Carrier and Wei, arXiv:cond-mat/0403409), while its gaps are usually too narrow, and its spin splittings have had only one test against measurement (Sakano et al., arXiv:1205.3005)."}, "notes": ["The bands, and so the gap, were made self-consistent with spin–orbit coupling, with no atom moved.", "The remaining notes are on the crystal's structure and ground state.", "The gap in r²SCAN is typically 20 to 30% too narrow, by our tests."], "values": {"r²SCAN_gap_without_the_coupling_eV": 2.09, "r²SCAN_gap_with_the_coupling_eV": 2.09, "valence_top_at": "Γ", "conduction_bottom_at": "Γ", "valence_spin_splitting_meV": 0, "valence_spin_splitting_coefficient_α_eV_Å": "under 0.05", "conduction_spin_splitting_meV": 0, "conduction_spin_splitting_coefficient_α_eV_Å": "under 0.05"}, "measured": ["Measured on ZnGa2GeN4 (alloy, P63mc): band gap 3.02 eV."], "structure": {"cell": {"a": 4.524, "c": 8.867}, "sites": [["Zn", "2a", 0, 0, 0], ["Ga", "4d", 0, 0.5, 0.25], ["Ge", "2b", 0, 0, 0.5], ["N", "8i", 0.234, 0.234, 0.3748]], "relaxed_in": "r²SCAN", "starting_structure": "a calculated one from the Alexandria database"}, "ground_state": {"method": "r²SCAN", "program": "dft", "energy_above_hull_meV_per_atom": 6, "magnetic_order": "none"}, "notes_on_the_results": {"notes": ["Without the coupling, the valence edge at Γ has three levels within 84 meV. With it, the second pair of levels there lies 84 meV lower than the first, and the third 84 meV lower. The closest fit to one threefold level has a split-off energy of under 1 meV. That doesn't count as a value, since unrelated levels can fit so small an energy by chance.", "Without the coupling, the conduction edge isn't a threefold level that lies clear of the other bands, so it gets no split-off energy.", "Spins at the valence edge: the band's two branches lie within 1 meV of each other. Near Γ they have no splitting that is linear in k, or one with a coefficient under 0.05 eV Å.", "Spins at the conduction edge: the band's two branches lie within 1 meV of each other. Near Γ they have no splitting that is linear in k, or one with a coefficient under 0.05 eV Å."]}, "run_times": {"this_property": ["r²SCAN+SOC single point with band energies (8 atoms, 5×5×5 k-mesh, with a search for the band edges): 18 s on 16 vCPUs (AMD EPYC)."]}}